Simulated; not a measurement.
{"formula": "In4Bi3", "space_group": "R-3", "property": "relaxed structure and formation energy", "method": {"name": "r²SCAN+rVV10", "program": "dft"}, "notes": ["The hull is built from a list of measured and predicted phases of these elements, in the same method. Most of those were relaxed by a learned potential and then loosely by DFT, which in a few left the potential's cell as it was.", "Without spin–orbit coupling, which lowers free atoms of Tl, Pb, Bi and Po, the cohesive energy is too high.", "The states at the Fermi level are averaged over about 0.1 eV.", "A label such as In1 counts that element's sites, in the structure's order.", "The formation energy is relative to fcc In and rhombohedral Bi.", "Our list of phases has no other structure of this formula, so none was compared."], "caution": "Some of these results are doubtful; see the notes after them.", "structure": {"cell": {"a": 12.979, "c": 8.515}, "sites": [["In", "3a", 0, 0, 0], ["In", "3b", 0, 0, 0.5], ["In", "18f", 0.08, 0.3149, 0.1384], ["Bi", "18f", 0.028, 0.1963, 0.7505]], "relaxed_in": "r²SCAN+rVV10", "before_relaxation": {"source": "a calculated one from the Alexandria database", "space_group": "R-3", "cell": {"a": 14.179, "c": 7.205}, "sites": [["In", "3a", 0, 0, 0], ["In", "3b", 0, 0, 0.5], ["In", "18f", 0.0578, 0.2621, 0.1563], ["Bi", "18f", 0.0424, 0.2172, 0.7072]]}}, "values": {"formation_energy_eV_per_atom": 0.029, "energy_above_hull_meV_per_atom": 63, "cohesive_energy_eV_per_atom": 2.57, "band_gap_eV": 0.0, "states_at_fermi_level_per_eV_per_atom": 0.44, "unenhanced_sommerfeld_coefficient_mJ_per_K2_per_mol_of_atoms": 1.03, "density_g_per_cm3": 8.71, "volume_Å3_per_atom": 29.58, "magnetic_order": "none", "formation_energy_with_spin_orbit_eV_per_atom": 0.027, "band_gap_with_spin_orbit_eV": 0.0, "states_at_fermi_level_with_spin_orbit_per_eV_per_atom": 0.46, "dimensions_of_bonding": 3, "is_polar": false, "nearest_neighbours_Å": {"In–Bi": 3.11}, "neighbours": {"In1": "6 Bi at 3.20 Å [octahedron, angles 81 to 99°]", "In2": "6 Bi at 3.20 Å [octahedron, angles 80 to 100°]", "In3": "6 Bi at 3.11 to 3.63 Å and 2 In at 3.49 Å", "Bi": "8 In at 3.11 to 3.63 Å"}, "shortest_distances_of_other_pairs_Å": {"Bi–Bi": 3.85}, "lowest_mixture_of_other_formulas": [{"formula": "InBi", "space_group": "F-43m", "share_of_atoms": 0.857, "formation_energy_eV_per_atom": -0.04, "structure_is_from": "the Materials Project"}, {"formula": "In", "share_of_atoms": 0.143}], "energy_above_that_mixture_meV_per_atom": 63}, "notes_on_the_results": {"notes": ["DFT reaches this structure both by itself and after a learned potential has taken the relaxation's first steps. No distortion of lower symmetry was looked for, except any that an order of spins or orbitals brings, so the crystal may be unstable against one.", "The values with spin–orbit coupling rest on a further run, with no atom moved. All the others leave it out. The coupling's change in the states at the Fermi level is only rough, above all near a band's edge, since its tetrahedra aren't corrected for the bands' curvature.", "The crystal's relaxation moved far from the starting structure.", "The InBi in the mixture lies 13 meV per atom below a measured form, which is in space group P4/nmm (COD 9008957).", "No moments survive from a start with parallel spins."], "on_the_method": {"known_error": "On compounds with a large volume per atom in our tests, it missed measured formation enthalpies by 0.06 eV per atom and volumes by 1.7% on average. Its competing phases and elements may have used any of our builds. Put on one zero, their energies agreed within 0.13 meV per atom in nine of ten, but about one magnetic run in fifty ended in another state."}}, "run_times": {"relaxation_and_ground_state": ["The learned potential PET-MAD, first guess at the structure, which DFT may not use (14 atoms): 19 s on 4 vCPUs (AMD EPYC).", "r²SCAN+rVV10 single point, 2 runs (14 atoms, spin-polarised): 10 s (3×3×3 k-mesh) and 12 s (28 k-points) on 4 vCPUs (AMD EPYC).", "r²SCAN+rVV10 single point, 3 runs (14 atoms): from 8 s (6×6×6 k-mesh) to 9 s (100 k-points, light settings) on 16 vCPUs, summing to 25 s.", "r²SCAN+rVV10 relaxation, 4 runs (14 atoms): from 11 s (54 k-points, 11 steps) to 24 s (5×5×5 k-mesh, 10 steps) on 16 vCPUs, summing to 74 s.", "r²SCAN+rVV10 single point with band energies (14 atoms, 5×5×5 k-mesh, bands at 90 k-points): 13 s on 16 vCPUs (AMD EPYC).", "r²SCAN+rVV10 single point with density of states (14 atoms, 54 k-points, 432-point k-mesh for the density of states): 14 s on 16 vCPUs (Intel Xeon).", "r²SCAN+rVV10+SOC single point with density of states (14 atoms, 54 k-points, 432-point k-mesh for the density of states): 51 s on 16 vCPUs (Intel Xeon).", "Together these used 50 vCPU-minutes."]}}